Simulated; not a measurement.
{"material": "MnSb on AlGaAs₂(110)", "family": "semiconductors under one contact", "design": {"semiconductor": "AlGaAs2", "face": "(110)", "contact": "MnSb"}, "method": "Our DFT code. The contact is strained by up to 7% to fit the semiconductor's face, in up to eight orientations. For each, the learned potential PET-MAD searches where the two crystals end and how their outer atoms lie. Cells are ranked by its interface energy plus its energy for straining 1 nm of the contact. The lowest four, of those within 0.4 J/m² of the lowest, are relaxed in r²SCAN with PAW at 480 eV. Each alternates semiconductor and contact, with no vacuum and two interfaces, which are searched separately. Unless the face is polar, its barrier is the mean of the two. The electrostatic potential in the semiconductor's middle places the bulk's HSE06 band edges against r²SCAN's Fermi level, and the result is the mean over the cells. A cell's k-mesh is shifted to leave out the zone's centre and its other high-symmetry points, so that r²SCAN's narrow gap holds the Fermi level back less. VASP supplied the edges' small steps from the k-mesh to the true extrema, and the valence edge's rise by spin–orbit coupling.", "check_against_measurements": {"summary": "The calculated electron barriers were compared with 84 published values, for cleanly laid metals and a few silicides on 16 semiconductors, and their difference between two semiconductors under one contact was 0.42 eV off (root mean square), or 0.38 eV without two partly finished cases. Diamond, SiC, GaN and ZnO were then set aside, as their barriers had been 0.6 to 1.2 eV off in separate checks of changing the contact, and on the other eleven it was 0.30 eV off, against 0.58 eV for predicting none, with barriers that were 0.16 eV too low on average, and nearly 0.4 eV on ZnS, ZnTe and CdTe. The difference between two contacts on one III–V crystal was worse than predicting none, and so was that between two nitrides or other such compounds on Si or Ge. On Ge, counting a later comparison, six of the seven contacts that were calculated under 0.35 eV measure 0.49 to 0.60. The ordered alloys, InAs, GaSb, AlSb, AlP, BP, BAs, BeTe, CdSe, the polar faces of CdS, compound contacts on any of these but Si and Ge, hole barriers, interface energies and the effect of changing the face are unchecked.", "properties": {"electron barrier": {"bar": "missed, with an error in a change of 0.42 eV, against a bar of 0.40 and 1.50 for predicting no change, once two partly finished cases are counted", "least_change_taken_as_resolved": "0.45 eV"}}, "failed": {"a barrier's change between two contacts on one III–V crystal": "an error in a change of 0.22 eV, against a bar of 0.40 and 0.17 for predicting no change", "a barrier's change between two nitrides or other such compounds on Si or Ge": "an error in a change of 0.36 eV, against a bar of 0.40 and 0.26 for predicting no change"}}, "no_result": "2 of its 2 cells gave no result, as their electrons didn't reach self-consistency, their distances or energies were impossible, or their runs were lost.", "run_times": ["structure search with the learned potential PET-MAD, 2 runs (91 to 139 atoms): 339 to 897 s each on 16 vCPUs (AMD EPYC, Intel Xeon)."]}